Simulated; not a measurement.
{"formula": "LuNbO4", "space_group": "I4_1/a", "property": "point defect", "of": {"defect": "Lu vacancy"}, "method": {"name": "HSE06 supercell at one k-point, with the atoms held where r²SCAN left them after a search in PBEsol, and corrected for its size", "program": "VASP 6.6.1, with our DFT code for the band gap and the permittivities, and pydefect 0.10.1 for the correction"}, "notes": ["Charges from +3 to −3 were calculated, in a supercell of 60 atoms whose images lie 9.8 Å apart. There, at one mean-value k-point, away from Γ, VASP relaxed 38 defect structures with PBEsol, and then, with r²SCAN, the best at each charge that the defect held. A relaxation stops, often at its first step in the second functional, once it is predicted to gain under 4 meV more in the first or 8 meV in the second, and that gain is counted. One that runs out of steps may have up to 50 meV left. The size correction (after Kumagai and Oba) uses a static permittivity of 15 to 23 by axis.", "At a charge of −1 or above, the vacancy's holes can bond the anions around it in many ways. So further starting structures brought those anions together, or moved one towards the empty site. The most promising new structures, if any, were also relaxed in r²SCAN, and count where it finds them clearly lower. A still lower one isn't ruled out.", "Only the nearest neighbours are listed, so longer bonds may be left out.", "In such a compound of Nb, HSE06's gap may be too wide as well as too narrow, and the levels' depths err with it.", "The remaining notes are on the crystal's structure and ground state.", "In a wide-gap oxide of Ti, V, Nb, Ta, Mo or W, the gap in r²SCAN is typically 0 to 15% below the measured edge of absorption, by our tests."], "caution": "Some of these results are doubtful; see the notes after them.", "values": {"host_band_gap_eV": 5.35, "stable_charges": [3, 2, 1, -1, -3], "further_charges_may_be_stable": true, "transition_levels": [{"charges": "+3/+2", "above_valence_band_eV": 0.39, "below_conduction_band_eV": 4.96}, {"charges": "+2/+1", "above_valence_band_eV": 1.11, "below_conduction_band_eV": 4.24}, {"charges": "+1/-1", "above_valence_band_eV": 1.28, "below_conduction_band_eV": 4.07}, {"charges": "-1/-3", "above_valence_band_eV": 1.37, "below_conduction_band_eV": 3.98}]}, "structure": {"origin_choice": 2, "cell": {"a": 5.134, "c": 10.816}, "sites": [["Lu", "4a", 0, 0.25, 0.125], ["Nb", "4b", 0, 0.25, 0.625], ["O", "16f", 0.1828, 0.0024, 0.2845]], "relaxed_in": "r²SCAN", "starting_structure": "a guess, made by putting other elements into another crystal's structure, and relaxing or resizing it with learned potentials"}, "ground_state": {"method": "r²SCAN", "program": "our DFT code", "energy_above_hull_meV_per_atom": 0, "magnetic_order": "none"}, "notes_on_the_results": {"notes": ["VASP then ran HSE06 on six of the defect's structures and on the perfect cell, with the atoms held. Those are the states that were stable in r²SCAN or might become so. The valence-band top is the perfect cell's highest level, moved by r²SCAN's step from its k-point to the true top, and the gap of 5.4 eV is HSE06's by our DFT code.", "A hybrid can put a charge's structures and spins in another order than r²SCAN does, and tends to favour bonds between anions. So any other one that r²SCAN had relaxed was to be repeated too, if by r²SCAN's differences of energy it would come within 0.2 eV of being stable in HSE06, within 0.5 eV at a charge that HSE06 hadn't yet run, or within 0.8 eV where it has more such bonds than r²SCAN's choice. That added three runs, at a charge of +3 and +1. By those, the charge of +3 comes out stable too.", "As the Fermi level rises through the gap, the defect's charge goes from +3 to +2, then +1, then −1, then −3. (+3/+2) lies 0.39 eV above the valence-band top and 4.96 eV below the conduction-band bottom. (+2/+1) lies 1.11 eV above the valence-band top and 4.24 eV below the conduction-band bottom. (+1/−1) lies 1.28 eV above the valence-band top and 4.07 eV below the conduction-band bottom. It takes more than one electron at once, but there the charge 0 lies 0.08 eV higher, so near that a negative U isn't shown. (−1/−3) lies 1.37 eV above the valence-band top and 3.98 eV below the conduction-band bottom. It takes more than one electron at once (negative U), and there the charge −2 lies 0.46 eV higher.", "At a charge of −3, its 8 nearest O (at first 2.29 to 2.34 Å away) move about 0.15 Å outwards. At a charge of −1, one O atom nearby moves 1.1 Å, and then has 1 O at 1.47 Å. At a charge of +1, one O atom nearby moves 2.2 Å, into the empty site, and then has 2 O at 1.46 Å. At a charge of +2, with one unpaired electron and 80% of the atoms' spin on two O, one O atom nearby moves 2.3 Å, into the empty site, and then has 2 O at 1.35 to 1.39 Å. At a charge of +3, one O atom nearby moves 2.2 Å, into the empty site, and then has 2 O at 1.44 Å, while 2 other O atoms move 1.1 to 1.4 Å, and 4 atoms have between them formed 3 O–O bonds of 1.43 to 1.48 Å.", "At a charge of +2, HSE06 leaves a force of 1.9 eV/Å, net of any in the perfect cell, on an atom, so that state might gain up to some tenths of an eV by relaxing.", "Where this defect's charge is +3, +2 or +1, an atom has left its site, or a carrier lies some way off, so the defect has no clear centre. The size correction's point charge is then put at whichever of several places, among the defect's parts, makes the correction largest. One point charge describes so extended a defect only roughly, so those energies and their levels are less sure.", "Another form of this crystal is 2 meV per atom lower, so this one may be unstable to a distortion that this supercell can't hold."], "on_the_method": {"known_error": "This sort of defect wasn't checked systematically, but donors' levels deeper than 0.1 eV were 0.3 eV from measured ones on average, and anion vacancies' 0.5 eV."}}, "run_times": {"this_property": ["Our DFT code, r²SCAN single point (12 atoms, 75 k-points): 7 s on 4 vCPUs (AMD EPYC).", "Our DFT code, HSE06 single point with band energies (12 atoms, 32 k-points, bands at 2 k-points): 26 s on 16 vCPUs (AMD EPYC).", "Our DFT code, r²SCAN single point with band energies (12 atoms, 128 k-points, bands at 4 k-points): 8 s on 4 vCPUs (AMD EPYC).", "Our DFT code, r²SCAN DFPT Γ-point phonons, permittivity and Born charges with their ground state (12 atoms, 75 k-points, further k-points of its own for the field's response): 24 s on 16 vCPUs (AMD EPYC).", "pydefect, finite-size charge corrections, 57 runs: 1 to 4 s each on 4 vCPUs (AMD EPYC), summing to 2.2 min.", "Its runs, timed or not, include those on the perfect crystal, and the semilocal search for the defect's structures."]}}